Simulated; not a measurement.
{"formula": "Ti4O5", "space_group": "I4/m", "property": "orbital make-up of the electronic states", "method": {"name": "r²SCAN+U (U = 1.4 eV on Ti), with Löwdin's projections of the states", "program": "our DFT code", "known_error": "In our tests on eleven compounds of Cr to Ni, VASP's U, which acts on other orbitals than our DFT code's, gave the d states 1 to 9 points more of the valence edge, in one made the lowest empty state another band's, and moved the d states' centre up by up to 0.4 eV and the anion's p down by up to 0.6 in the five where those were compared, while another choice of orbitals often changes a share by 10 to 60% of itself."}, "notes": ["Our DFT code projects the states on free atoms' orbitals, made orthogonal by Löwdin's method, and our own script averages over energy, so counts and shares are approximate.", "A shell's centre is the mean energy of the middle 80% of its filled states, over all its element's atoms, and its marks are the means around their 10% and 90% points. Its count includes its share of the bonds, so a formally empty shell has one too.", "What a shell has below the lowest energy that is counted, as in the 2s bands of N, O and F, is left out, so its count can be short.", "Energies are from the valence-band top, and states are counted down to −12 eV. A shell may have gaps between its marks, so its centre is a mean and needn't be a level. Weight in a distant band can pull a mark far out, and the centre too.", "The U lowers the filled states of the shell that it acts on and raises the empty ones, so these figures depend on its size.", "The shares of the highest filled and the lowest empty state are means over any states that are degenerate with them. Those within 0.3 eV can differ, since a flatter band nearby can outweigh that state.", "The rest of the states lies in shells that aren't named, such as most elements' outer s, or in no orbital, as between the atoms. Most metals' empty p shells aren't projected on, so their neighbours' counts and shares take in part of that weight.", "The remaining notes are on the crystal's structure and ground state.", "r²SCAN+U can choose the wrong magnetic order, or give one to a crystal that really has none.", "A U can give moments to a compound with one d electron that really has none, as it does the metal SrVO₃, and VO₂, whose ions really pair."], "caution": "The crystal's structure or ground state is in some doubt; see the notes after the results.", "structure": {"cell": {"a": 6.704, "c": 4.228}, "sites": [["Ti", "8h", 0.1055, 0.2852, 0], ["O", "2a", 0, 0, 0], ["O", "8h", 0.187, 0.59, 0]], "relaxed_in": "r²SCAN+U (U = 1.4 eV on Ti)", "starting_structure": "a calculated one from the Materials Project"}, "values": {"filled_shells": {"Ti 3d": {"electrons_per_atom": 2.4, "centre_eV": -3.08, "lower_mark_eV": -7.1, "upper_mark_eV": -0.3}, "O 2p": {"electrons_per_atom": 5.0, "centre_eV": -5.99, "lower_mark_eV": -7.4, "upper_mark_eV": -4.5}}, "shares_within_0.3_eV_of_the_valence_band_top_percent": {"Ti 3d": 85, "O 2p": 13, "the rest": 1}, "shares_within_0.3_eV_of_the_conduction_band_bottom_percent": {"Ti 3d": 92, "O 2p": 7, "the rest": 1}, "shares_of_the_highest_filled_state_percent": {"Ti 3d": 85, "O 2p": 14, "the rest": 1}, "shares_of_the_lowest_empty_state_percent": {"Ti 3d": 92, "O 2p": 7, "the rest": 1}}, "ground_state": {"method": "r²SCAN+U", "program": "our DFT code", "energy_above_hull_meV_per_atom": 10, "magnetic_order": "antiferromagnetic"}, "notes_on_the_results": {"notes": ["The remaining notes are on the crystal's structure and ground state.", "The lowest calculated mixture of competing phases rests on the fitted energy of Ti, with which that metal's compounds are usually off by 0.1 eV for each of its atoms, and seldom by over 0.3. Alloys and other metal-rich compounds of Ti are left out in r²SCAN+U, and one of them might lower the mixture.", "In its magnetic order, a distortion strains the crystal by up to 1.7% and shifts atoms by up to 0.03 Å, which is averaged out in the structure that is given.", "The electrons with a U may settle in several states, and this is the lowest that a search found in this cell."]}, "run_times": {"this_property": ["Our DFT code, r²SCAN+U single point with density of states (9 atoms, 8×8×8 k-mesh, 16×16×16 k-mesh for the density of states, spin-polarised): 1.9 min on 16 vCPUs (AMD EPYC)."]}}